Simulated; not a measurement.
{"formula": "BaYPdSe3", "space_group": "Pnma", "property": "orbital make-up of the electronic states", "method": {"name": "r²SCAN+rVV10, with Löwdin's projections of the states", "program": "our DFT code", "known_error": "In our tests on 61 crystals, our DFT code and VASP agreed within 0.05 eV on a centre and 1 point on a share nine times in ten, but another choice of orbitals often changes a share by 10 to 60% of itself, and typically moves a centre by 0.1 eV, or by 0.3 for an early metal's d and 0.7 for a metal's p."}, "notes": ["Our DFT code projects the states on free atoms' orbitals, made orthogonal by Löwdin's method, and our own script averages over energy, so counts and shares are approximate.", "A shell's centre is the mean energy of the middle 80% of its filled states, over all its element's atoms, and its marks are the means around their 10% and 90% points. Its count includes its share of the bonds, so a formally empty shell has one too.", "Energies are from the Fermi level, and states are counted down to −12 eV, or −17 for Ba 5p, Y 4d and Se 4p. A shell may have gaps between its marks, so its centre is a mean and needn't be a level. Weight in a distant band can pull a mark far out, and the centre too.", "Densities of states are of both spins, and are converged to about 5%, except beside narrow peaks and in dips. Those at the Fermi level are averaged over about 0.1 eV, so beside a steep edge they take in its tail.", "The rest of the states lies in shells that aren't named, such as most elements' outer s, or in no orbital, as between the atoms. Most metals' empty p shells aren't projected on, so their neighbours' counts and shares take in part of that weight.", "The empty d shell of Ba is projected on for the shares, and not for the counts.", "The d shells of Ba and Y are wide enough to take in part of the neighbours' states, so their weight in the filled states and at the Fermi level can be too high.", "These states are calculated without spin–orbit coupling, which would split Ba 5p and Se 4p."], "structure": {"cell": {"a": 14.128, "b": 4.212, "c": 10.764}, "sites": [["Ba", "4c", 0.2298, 0.25, 0.0435], ["Y", "4c", 0.0247, 0.25, 0.3325], ["Pd", "4c", 0.0067, 0.25, 0.9175], ["Se", "4c", 0.0989, 0.25, 0.5768], ["Se", "4c", 0.3508, 0.25, 0.7581], ["Se", "4c", 0.4052, 0.25, 0.3809]], "relaxed_in": "r²SCAN+rVV10", "starting_structure": "a calculated one from the Open Quantum Materials Database"}, "values": {"filled_shells": {"Ba 5p": {"electrons_per_atom": 6.0, "centre_eV": -13.11, "lower_mark_eV": -13.9, "upper_mark_eV": -12.2}, "Y 4d": {"electrons_per_atom": 1.8, "centre_eV": null, "lower_mark_eV": null, "upper_mark_eV": -1.3}, "Pd 4d": {"electrons_per_atom": 9.2, "centre_eV": -2.59, "lower_mark_eV": -4.7, "upper_mark_eV": -0.8}, "Se 4p": {"electrons_per_atom": 4.9, "centre_eV": -2.78, "lower_mark_eV": -4.7, "upper_mark_eV": -1.0}}, "states_at_the_fermi_level_per_eV_per_atom": 0.2, "mean_states_per_eV_per_atom_in_ranges_from_the_fermi_level": {"−1.5 to 0 eV": 0.57, "−0.3 to 0 eV": 0.19, "0 to 0.3 eV": 0.33, "0 to 1.5 eV": 0.12}, "shares_at_the_fermi_level_percent": {"Se 4p": 44, "Pd 4d": 44, "Y 4d": 5, "Ba 5d": 3, "the rest": 5}, "states_at_the_fermi_level_per_eV_per_atom_of_its_element": {"Ba 5d": 0.04, "Y 4d": 0.055, "Pd 4d": 0.52, "Se 4p": 0.17}}, "ground_state": {"method": "r²SCAN+rVV10", "program": "our DFT code", "energy_above_hull_meV_per_atom": 48, "magnetic_order": "none"}, "notes_on_the_results": {"notes": ["Part of Y 4d lies far down, among the s bands, which pull its lower mark down to −11.4 eV, and can pull its centre too, which comes out at −3.50 eV, so neither is given as a value.", "Within 1.5 eV of the Fermi level the density of states, per eV and atom and averaged over about 0.1 eV, is highest (0.84) at −0.85 eV. It stays above half of that from −1.03 to −0.43 eV. Unaveraged, it is under 0.002, as in a gap or a very light band, from about +1.03 to +1.33 eV."]}, "run_times": {"this_property": ["Our DFT code, r²SCAN+rVV10 single point with density of states, 2 runs (24 atoms, 108 k-points, 480-point k-mesh for the density of states): 2.8 to 3.9 min each on 16 vCPUs (Intel Xeon).", "Of these, the runs added for the analysis of the shells (methods run: r²SCAN+rVV10) used 62 vCPU-minutes.", "Of these, the runs added for the analysis of the Fermi level (methods run: r²SCAN+rVV10) used 45 vCPU-minutes.", "A calculation may also rest on runs that weren't added for it."]}}